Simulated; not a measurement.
{"formula": "MnAu7", "space_group": "I4/mmm", "property": "electric field gradients and quadrupole couplings", "method": {"name": "r²SCAN", "program": "dft", "known_error": "These runs use the DFT code's usual PAW data, as the ground state did."}, "notes": ["The gradients are for atoms at rest. Vzz is the tensor's principal value of largest size. A coupling is the size of eQVzz/h, for the isotope's tabulated quadrupole moment Q (Stone, IAEA, INDC(NDS)-0833, 2021). A site's number counts its element's sites in the structure's order.", "Spin–orbit coupling is left out, which can move the gradients at and beside Au. In our tests it moved some heavy elements' by next to nothing, and Bi's in Bi₂Se₃ by over half.", "The gradients are those of the magnetic state, whose order, uneven filling of the orbitals or slight distortion can give a site a gradient or an asymmetry that the structure's symmetry forbids. Where it makes a site's atoms differ, the largest is given. An NQR line leaves out the hyperfine field of that order, which would split it.", "The remaining notes are on the crystal's structure and ground state.", "r²SCAN can give a metal moments that are too large, or that the real one lacks, and can choose the wrong order."], "caution": "Some of these results are doubtful; see the notes after them.", "structure": {"cell": {"a": 4.104, "c": 16.403}, "sites": [["Mn", "2a", 0, 0, 0], ["Au", "2b", 0, 0, 0.5], ["Au", "4e", 0, 0, 0.2519], ["Au", "8g", 0, 0.5, 0.1215]], "relaxed_in": "r²SCAN", "starting_structure": "a calculated one from the Alexandria database"}, "values": {"sites": {"Mn": {"Vzz_1e21_V_per_m2": -0.21, "asymmetry": 0.0, "isotope": "55Mn", "quadrupole_coupling_size_MHz": 1.71, "highest_NQR_line_MHz": 0.513}, "Au1": {"Vzz_1e21_V_per_m2": -7.47, "asymmetry": 0.0, "Vzz_axis": "along c", "isotope": "197Au", "quadrupole_coupling_size_MHz": 98.8, "highest_NQR_line_MHz": 49.4}, "Au2": {"Vzz_1e21_V_per_m2": 1.38, "asymmetry": 0.0, "Vzz_axis": "along c", "isotope": "197Au", "quadrupole_coupling_size_MHz": 18.2, "highest_NQR_line_MHz": 9.12}, "Au3": {"Vzz_1e21_V_per_m2": -4.09, "asymmetry": 0.7, "Vzz_axis": "at right angles to c", "isotope": "197Au", "quadrupole_coupling_size_MHz": 54.2, "highest_NQR_line_MHz": 29.2}}}, "ground_state": {"method": "r²SCAN", "program": "dft", "energy_above_hull_meV_per_atom": 7, "magnetic_order": "ferromagnetic", "kind_of_order_is_decided_in_this_method": false}, "notes_on_the_results": {"notes": ["By Löwdin's projections in the DFT code, Au1's d orbitals hold 9.74 electrons, and dxy + dx²−y² − (dxz + dyz)/2 − dz² is 0.00, with z along the axis of Vzz; Au2's d orbitals hold 9.79 electrons, and dxy + dx²−y² − (dxz + dyz)/2 − dz² is 0.00, with z along the axis of Vzz; Au3's d orbitals hold 9.76 electrons, and dxy + dx²−y² − (dxz + dyz)/2 − dz² is 0.00, with z along the axis of Vzz. These counts move charge from anions to cations, so they compare only between sites with like neighbours, and to about 0.03 electron. A positive imbalance makes Vzz more positive, but uneven p orbitals, which aren't counted, often outweigh it.", "The gradient at Au1, Au2 and Au3 is less sure than the known error says. Those of linear gold(I) were 11 to 38% too small, and those of square-planar gold(III) up to 1.9 mm/s off, most of all where the measured one is near zero.", "At Mn, a coarser mesh of k-points may change the gradient by up to a quarter, or by 0.04 × 10²¹ V/m² where it is small.", "The remaining notes are on the crystal's structure and ground state.", "The magnetic order is undecided, since the lowest states are too close to rank with confidence."]}, "run_times": {"this_property": ["r²SCAN single point with electric field gradients, 3 runs (8 atoms, 3,087 k-points, spin-polarised): 57 to 91 s each on 16 vCPUs (Intel Xeon), summing to 3.8 min.", "r²SCAN search for the lowest filling of the orbitals with electric field gradients (8 atoms, 3,087 k-points, spin-polarised): 46 s on 16 vCPUs (Intel Xeon).", "r²SCAN single point with electric field gradients on a coarser k-mesh as a check, 3 runs (8 atoms, 1,600 k-points, spin-polarised): 1.7 to 2.9 min each on 4 vCPUs (Intel Xeon), summing to 6.6 min.", "r²SCAN search for the lowest filling of the orbitals with electric field gradients on a coarser k-mesh as a check (8 atoms, 1,600 k-points, spin-polarised): 2.9 min on 4 vCPUs (Intel Xeon).", "r²SCAN single point (8 atoms, 800 k-points, spin-polarised): 99 s on 4 vCPUs (AMD EPYC).", "Together these used 2.0 vCPU-hours."]}}